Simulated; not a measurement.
{"series": "A free film of a compound in the phase tetragonal (P4₂/nmc) with (101) faces, 6 layers of cations thick, at its crystal's own lattice, bare, doped with 1 × (1 Si for the host's cation) in the cell", "what_changes": "the compound", "about": "These values are gathered from the members' own records, and the series may have further members that aren't given here. A pair of members is compared in the methods that have both. The methods disagree on it if two put it in opposite orders, each by more than any stated margin, and it's otherwise too close to tell if one is within that margin. Signs are counted likewise. A percentage is null where the mean size is within the margin. Agreement between methods doesn't show that they're right.", "quantities": [{"quantity": "the segregation energy from the middle to the top layer, in eV for each atom of the first-named dopant", "methods_and_checks": ["Single points, in VASP unless another code is named, on r²SCAN+rVV10 structures that the learned potential PET-MAD searched, at 0 K with static nuclei. One-shot HSE06 is HSE06's energy and levels on r²SCAN+rVV10's orbitals, without self-consistency. Each member is in the lowest form that was found to keep its phase and its dopants' depth, and their sites in those needn't be alike. r²SCAN+rVV10's segregation energies, against 4 estimated from annealed surfaces (Y in ZrO2 and Al2O3, Ca in MgO and Mg in Al2O3): 143% off on average (our mark is 50%), and 3 are too large in size; 4 of 4 have the right sign. This missed our marks. Their trends across dopants, and the solution energies, are unchecked. A search with twice the effort, from another seed, found a lower form, by over 0.05 eV a cell, in 3 of 35 of the dopants' depths that keep their phase. The largest gain was 1.05 eV a cell, or 70% of their mean solution energy."], "members": [{"member": "HfO2", "note": "Its record lists doubts.", "r²SCAN+rVV10": -0.116, "r²SCAN": -0.24, "PBEsol": -0.132, "LDA": 0.026, "one-shot HSE06": -0.451}, {"member": "ZrO2", "r²SCAN+rVV10": -0.12, "r²SCAN": -0.152, "PBEsol": -0.087, "LDA": -0.005, "one-shot HSE06": -0.214}, {"member": "Hf0.5Zr0.5O2", "note": "Its record lists doubts.", "r²SCAN+rVV10": -0.179, "r²SCAN": -0.289, "PBEsol": -0.201, "LDA": -0.017, "one-shot HSE06": -0.487}], "agreement": {"margin": 0.03, "all methods": {"on_each_member's_sign": {"agree": 0, "disagree": 0, "too_close_to_tell": 3}, "on_each_pair's_order": {"agree": 1, "disagree": 1, "too_close_to_tell": 1}}, "r²SCAN against r²SCAN+rVV10": {"on_each_member's_sign": {"agree": 3, "disagree": 0}, "on_each_pair's_order": {"agree": 2, "disagree": 0, "too_close_to_tell": 1}, "mean_difference": -0.0887, "mean_absolute_difference_as_percent_of_the_mean_size": 64.1, "mean_absolute_difference_in_changes_between_members_as_percent_of_their_mean_size": 146.0}, "PBEsol against r²SCAN+rVV10": {"on_each_member's_sign": {"agree": 3, "disagree": 0}, "on_each_pair's_order": {"agree": 2, "disagree": 0, "too_close_to_tell": 1}, "mean_difference": -0.00167, "mean_absolute_difference_as_percent_of_the_mean_size": 17.1, "mean_absolute_difference_in_changes_between_members_as_percent_of_their_mean_size": 87.3}, "LDA against r²SCAN+rVV10": {"on_each_member's_sign": {"agree": 0, "disagree": 0, "too_close_to_tell": 3}, "on_each_pair's_order": {"agree": 1, "disagree": 0, "too_close_to_tell": 2}, "mean_difference": 0.14, "mean_absolute_difference_as_percent_of_the_mean_size": 101.0, "mean_absolute_difference_in_changes_between_members_as_percent_of_their_mean_size": 74.6}, "one-shot HSE06 against r²SCAN+rVV10": {"on_each_member's_sign": {"agree": 3, "disagree": 0}, "on_each_pair's_order": {"agree": 2, "disagree": 0, "too_close_to_tell": 1}, "mean_difference": -0.246, "mean_absolute_difference_as_percent_of_the_mean_size": 177.6, "mean_absolute_difference_in_changes_between_members_as_percent_of_their_mean_size": 382.5}}}, {"quantity": "the segregation energy from the middle to the second layer, in eV for each atom of the first-named dopant", "methods_and_checks": ["Single points, in VASP unless another code is named, on r²SCAN+rVV10 structures that the learned potential PET-MAD searched, at 0 K with static nuclei. One-shot HSE06 is HSE06's energy and levels on r²SCAN+rVV10's orbitals, without self-consistency. Each member is in the lowest form that was found to keep its phase and its dopants' depth, and their sites in those needn't be alike. r²SCAN+rVV10's segregation energies, against 4 estimated from annealed surfaces (Y in ZrO2 and Al2O3, Ca in MgO and Mg in Al2O3): 143% off on average (our mark is 50%), and 3 are too large in size; 4 of 4 have the right sign. This missed our marks. Their trends across dopants, and the solution energies, are unchecked. A search with twice the effort, from another seed, found a lower form, by over 0.05 eV a cell, in 3 of 35 of the dopants' depths that keep their phase. The largest gain was 1.05 eV a cell, or 70% of their mean solution energy."], "members": [{"member": "HfO2", "note": "Its record lists doubts.", "r²SCAN+rVV10": -0.106, "r²SCAN": -0.159, "PBEsol": -0.12, "LDA": -0.068, "one-shot HSE06": -0.247}, {"member": "ZrO2", "r²SCAN+rVV10": -0.141, "r²SCAN": -0.175, "PBEsol": -0.151, "LDA": -0.09, "one-shot HSE06": -0.244}, {"member": "Hf0.5Zr0.5O2", "note": "Its record lists doubts.", "r²SCAN+rVV10": -0.04, "r²SCAN": -0.086, "PBEsol": -0.069, "LDA": 0.008, "one-shot HSE06": -0.171}], "agreement": {"margin": 0.03, "all methods": {"on_each_member's_sign": {"agree": 2, "disagree": 0, "too_close_to_tell": 1}, "on_each_pair's_order": {"agree": 2, "disagree": 0, "too_close_to_tell": 1}}, "r²SCAN against r²SCAN+rVV10": {"on_each_member's_sign": {"agree": 3, "disagree": 0}, "on_each_pair's_order": {"agree": 2, "disagree": 0, "too_close_to_tell": 1}, "mean_difference": -0.0443, "mean_absolute_difference_as_percent_of_the_mean_size": 46.3, "mean_absolute_difference_in_changes_between_members_as_percent_of_their_mean_size": 18.8}, "PBEsol against r²SCAN+rVV10": {"on_each_member's_sign": {"agree": 3, "disagree": 0}, "on_each_pair's_order": {"agree": 3, "disagree": 0}, "mean_difference": -0.0177, "mean_absolute_difference_as_percent_of_the_mean_size": 18.5, "mean_absolute_difference_in_changes_between_members_as_percent_of_their_mean_size": 18.8}, "LDA against r²SCAN+rVV10": {"on_each_member's_sign": {"agree": 2, "disagree": 0, "too_close_to_tell": 1}, "on_each_pair's_order": {"agree": 2, "disagree": 0, "too_close_to_tell": 1}, "mean_difference": 0.0457, "mean_absolute_difference_as_percent_of_the_mean_size": 47.7, "mean_absolute_difference_in_changes_between_members_as_percent_of_their_mean_size": 12.9}, "one-shot HSE06 against r²SCAN+rVV10": {"on_each_member's_sign": {"agree": 3, "disagree": 0}, "on_each_pair's_order": {"agree": 2, "disagree": 0, "too_close_to_tell": 1}, "mean_difference": -0.125, "mean_absolute_difference_as_percent_of_the_mean_size": 130.7, "mean_absolute_difference_in_changes_between_members_as_percent_of_their_mean_size": 37.6}}}, {"quantity": "the segregation energy from the second to the top layer, in eV for each atom of the first-named dopant", "methods_and_checks": ["Single points, in VASP unless another code is named, on r²SCAN+rVV10 structures that the learned potential PET-MAD searched, at 0 K with static nuclei. One-shot HSE06 is HSE06's energy and levels on r²SCAN+rVV10's orbitals, without self-consistency. Each member is in the lowest form that was found to keep its phase and its dopants' depth, and their sites in those needn't be alike. r²SCAN+rVV10's segregation energies, against 4 estimated from annealed surfaces (Y in ZrO2 and Al2O3, Ca in MgO and Mg in Al2O3): 143% off on average (our mark is 50%), and 3 are too large in size; 4 of 4 have the right sign. This missed our marks. Their trends across dopants, and the solution energies, are unchecked. A search with twice the effort, from another seed, found a lower form, by over 0.05 eV a cell, in 3 of 35 of the dopants' depths that keep their phase. The largest gain was 1.05 eV a cell, or 70% of their mean solution energy."], "members": [{"member": "HfO2", "note": "Its record lists doubts.", "r²SCAN+rVV10": -0.01, "r²SCAN": -0.081, "PBEsol": -0.013, "LDA": 0.094, "one-shot HSE06": -0.205}, {"member": "ZrO2", "r²SCAN+rVV10": 0.021, "r²SCAN": 0.023, "PBEsol": 0.064, "LDA": 0.085, "one-shot HSE06": 0.031}, {"member": "Hf0.5Zr0.5O2", "note": "Its record lists doubts.", "r²SCAN+rVV10": -0.14, "r²SCAN": -0.202, "PBEsol": -0.132, "LDA": -0.025, "one-shot HSE06": -0.316}], "agreement": {"margin": 0.03, "all methods": {"on_each_member's_sign": {"agree": 0, "disagree": 1, "too_close_to_tell": 2}, "on_each_pair's_order": {"agree": 2, "disagree": 0, "too_close_to_tell": 1}}, "r²SCAN against r²SCAN+rVV10": {"on_each_member's_sign": {"agree": 1, "disagree": 0, "too_close_to_tell": 2}, "on_each_pair's_order": {"agree": 3, "disagree": 0}, "mean_difference": -0.0437, "mean_absolute_difference_as_percent_of_the_mean_size": 78.9, "mean_absolute_difference_in_changes_between_members_as_percent_of_their_mean_size": 45.3}, "PBEsol against r²SCAN+rVV10": {"on_each_member's_sign": {"agree": 1, "disagree": 0, "too_close_to_tell": 2}, "on_each_pair's_order": {"agree": 3, "disagree": 0}, "mean_difference": 0.016, "mean_absolute_difference_as_percent_of_the_mean_size": 31.6, "mean_absolute_difference_in_changes_between_members_as_percent_of_their_mean_size": 28.6}, "LDA against r²SCAN+rVV10": {"on_each_member's_sign": {"agree": 0, "disagree": 0, "too_close_to_tell": 3}, "on_each_pair's_order": {"agree": 2, "disagree": 0, "too_close_to_tell": 1}, "mean_difference": 0.0943, "mean_absolute_difference_as_percent_of_the_mean_size": 165.5, "mean_absolute_difference_in_changes_between_members_as_percent_of_their_mean_size": 31.7}, "one-shot HSE06 against r²SCAN+rVV10": {"on_each_member's_sign": {"agree": 1, "disagree": 0, "too_close_to_tell": 2}, "on_each_pair's_order": {"agree": 3, "disagree": 0}, "mean_difference": -0.12, "mean_absolute_difference_as_percent_of_the_mean_size": 222.8, "mean_absolute_difference_in_changes_between_members_as_percent_of_their_mean_size": 127.3}}}, {"quantity": "the solution energy in the middle, against the dopants' and the host's own compounds, in eV for each atom of the first-named dopant", "methods_and_checks": ["Single points, in VASP unless another code is named, on r²SCAN+rVV10 structures that the learned potential PET-MAD searched, at 0 K with static nuclei. One-shot HSE06 is HSE06's energy and levels on r²SCAN+rVV10's orbitals, without self-consistency. Each member is in the lowest form that was found to keep its phase and its dopants' depth, and their sites in those needn't be alike. r²SCAN+rVV10's segregation energies, against 4 estimated from annealed surfaces (Y in ZrO2 and Al2O3, Ca in MgO and Mg in Al2O3): 143% off on average (our mark is 50%), and 3 are too large in size; 4 of 4 have the right sign. This missed our marks. Their trends across dopants, and the solution energies, are unchecked. A search with twice the effort, from another seed, found a lower form, by over 0.05 eV a cell, in 3 of 35 of the dopants' depths that keep their phase. The largest gain was 1.05 eV a cell, or 70% of their mean solution energy."], "members": [{"member": "HfO2", "note": "Its record lists doubts.", "r²SCAN+rVV10": 0.805, "r²SCAN": 0.906, "PBEsol": 0.744, "LDA": 0.659, "one-shot HSE06": 1.067}, {"member": "ZrO2", "r²SCAN+rVV10": 0.875, "r²SCAN": 0.965, "PBEsol": 0.791, "LDA": 0.726, "one-shot HSE06": 1.106}, {"member": "Hf0.5Zr0.5O2", "note": "Its record lists doubts.", "r²SCAN+rVV10": 0.725, "r²SCAN": 0.821, "PBEsol": 0.674, "LDA": 0.581, "one-shot HSE06": 0.98}], "agreement": {"margin": 0.03, "all methods": {"on_each_member's_sign": {"agree": 3, "disagree": 0}, "on_each_pair's_order": {"agree": 3, "disagree": 0}}, "r²SCAN against r²SCAN+rVV10": {"on_each_member's_sign": {"agree": 3, "disagree": 0}, "on_each_pair's_order": {"agree": 3, "disagree": 0}, "mean_difference": 0.0957, "mean_absolute_difference_as_percent_of_the_mean_size": 11.9, "mean_absolute_difference_in_changes_between_members_as_percent_of_their_mean_size": 7.3}, "PBEsol against r²SCAN+rVV10": {"on_each_member's_sign": {"agree": 3, "disagree": 0}, "on_each_pair's_order": {"agree": 3, "disagree": 0}, "mean_difference": -0.0653, "mean_absolute_difference_as_percent_of_the_mean_size": 8.1, "mean_absolute_difference_in_changes_between_members_as_percent_of_their_mean_size": 22.0}, "LDA against r²SCAN+rVV10": {"on_each_member's_sign": {"agree": 3, "disagree": 0}, "on_each_pair's_order": {"agree": 3, "disagree": 0}, "mean_difference": -0.146, "mean_absolute_difference_as_percent_of_the_mean_size": 18.3, "mean_absolute_difference_in_changes_between_members_as_percent_of_their_mean_size": 3.3}, "one-shot HSE06 against r²SCAN+rVV10": {"on_each_member's_sign": {"agree": 3, "disagree": 0}, "on_each_pair's_order": {"agree": 3, "disagree": 0}, "mean_difference": 0.249, "mean_absolute_difference_as_percent_of_the_mean_size": 31.1, "mean_absolute_difference_in_changes_between_members_as_percent_of_their_mean_size": 20.7}}}, {"quantity": "the solution energy in the top layer, against the dopants' and the host's own compounds, in eV for each atom of the first-named dopant", "methods_and_checks": ["Single points, in VASP unless another code is named, on r²SCAN+rVV10 structures that the learned potential PET-MAD searched, at 0 K with static nuclei. One-shot HSE06 is HSE06's energy and levels on r²SCAN+rVV10's orbitals, without self-consistency. Each member is in the lowest form that was found to keep its phase and its dopants' depth, and their sites in those needn't be alike. r²SCAN+rVV10's segregation energies, against 4 estimated from annealed surfaces (Y in ZrO2 and Al2O3, Ca in MgO and Mg in Al2O3): 143% off on average (our mark is 50%), and 3 are too large in size; 4 of 4 have the right sign. This missed our marks. Their trends across dopants, and the solution energies, are unchecked. A search with twice the effort, from another seed, found a lower form, by over 0.05 eV a cell, in 3 of 35 of the dopants' depths that keep their phase. The largest gain was 1.05 eV a cell, or 70% of their mean solution energy."], "members": [{"member": "HfO2", "note": "Its record lists doubts.", "r²SCAN+rVV10": 0.689, "r²SCAN": 0.666, "PBEsol": 0.612, "LDA": 0.685, "one-shot HSE06": 0.616}, {"member": "ZrO2", "r²SCAN+rVV10": 0.755, "r²SCAN": 0.813, "PBEsol": 0.704, "LDA": 0.721, "one-shot HSE06": 0.892}, {"member": "Hf0.5Zr0.5O2", "note": "Its record lists doubts.", "r²SCAN+rVV10": 0.546, "r²SCAN": 0.532, "PBEsol": 0.474, "LDA": 0.564, "one-shot HSE06": 0.494}], "agreement": {"margin": 0.03, "all methods": {"on_each_member's_sign": {"agree": 3, "disagree": 0}, "on_each_pair's_order": {"agree": 3, "disagree": 0}}, "r²SCAN against r²SCAN+rVV10": {"on_each_member's_sign": {"agree": 3, "disagree": 0}, "on_each_pair's_order": {"agree": 3, "disagree": 0}, "mean_difference": 0.007, "mean_absolute_difference_as_percent_of_the_mean_size": 4.8, "mean_absolute_difference_in_changes_between_members_as_percent_of_their_mean_size": 38.8}, "PBEsol against r²SCAN+rVV10": {"on_each_member's_sign": {"agree": 3, "disagree": 0}, "on_each_pair's_order": {"agree": 3, "disagree": 0}, "mean_difference": -0.0667, "mean_absolute_difference_as_percent_of_the_mean_size": 10.1, "mean_absolute_difference_in_changes_between_members_as_percent_of_their_mean_size": 12.4}, "LDA against r²SCAN+rVV10": {"on_each_member's_sign": {"agree": 3, "disagree": 0}, "on_each_pair's_order": {"agree": 3, "disagree": 0}, "mean_difference": -0.00667, "mean_absolute_difference_as_percent_of_the_mean_size": 2.8, "mean_absolute_difference_in_changes_between_members_as_percent_of_their_mean_size": 24.9}, "one-shot HSE06 against r²SCAN+rVV10": {"on_each_member's_sign": {"agree": 3, "disagree": 0}, "on_each_pair's_order": {"agree": 3, "disagree": 0}, "mean_difference": 0.004, "mean_absolute_difference_as_percent_of_the_mean_size": 13.2, "mean_absolute_difference_in_changes_between_members_as_percent_of_their_mean_size": 100.5}}}, {"quantity": "the change in the top's vacuum level over the bottom's, with the dopants in the top layer, in eV", "methods_and_checks": ["Single points, in VASP unless another code is named, on r²SCAN+rVV10 structures that the learned potential PET-MAD searched, at 0 K with static nuclei. One-shot HSE06 is HSE06's energy and levels on r²SCAN+rVV10's orbitals, without self-consistency. Each member is in the lowest form that was found to keep its phase and its dopants' depth, and their sites in those needn't be alike. It hasn't been checked against measurements. A search with twice the effort, from another seed, found a lower form, by over 0.05 eV a cell, in 3 of 35 of the dopants' depths that keep their phase. The largest gain was 1.05 eV a cell, or 70% of their mean solution energy. A doped film often has several nearly tied forms, and which is lowest can change the vacuum's step by 1 eV, or as much as its whole size."], "members": [{"member": "HfO2", "note": "Its record lists doubts.", "r²SCAN+rVV10": 0.13, "r²SCAN": 0.14, "PBEsol": 0.13, "LDA": 0.12}, {"member": "ZrO2", "r²SCAN+rVV10": 0.8, "r²SCAN": 0.81, "PBEsol": 0.71, "LDA": 0.72}, {"member": "Hf0.5Zr0.5O2", "note": "Its record lists doubts.", "r²SCAN+rVV10": 0.11, "r²SCAN": 0.12, "PBEsol": 0.11, "LDA": 0.09}], "agreement": {"margin": 0.05, "all methods": {"on_each_member's_sign": {"agree": 3, "disagree": 0}, "on_each_pair's_order": {"agree": 2, "disagree": 0, "too_close_to_tell": 1}}, "r²SCAN against r²SCAN+rVV10": {"on_each_member's_sign": {"agree": 3, "disagree": 0}, "on_each_pair's_order": {"agree": 2, "disagree": 0, "too_close_to_tell": 1}, "mean_difference": 0.01, "mean_absolute_difference_as_percent_of_the_mean_size": 2.9, "mean_absolute_difference_in_changes_between_members_as_percent_of_their_mean_size": 0.0}, "PBEsol against r²SCAN+rVV10": {"on_each_member's_sign": {"agree": 3, "disagree": 0}, "on_each_pair's_order": {"agree": 2, "disagree": 0, "too_close_to_tell": 1}, "mean_difference": -0.03, "mean_absolute_difference_as_percent_of_the_mean_size": 8.7, "mean_absolute_difference_in_changes_between_members_as_percent_of_their_mean_size": 13.0}, "LDA against r²SCAN+rVV10": {"on_each_member's_sign": {"agree": 3, "disagree": 0}, "on_each_pair's_order": {"agree": 2, "disagree": 0, "too_close_to_tell": 1}, "mean_difference": -0.0367, "mean_absolute_difference_as_percent_of_the_mean_size": 10.6, "mean_absolute_difference_in_changes_between_members_as_percent_of_their_mean_size": 10.1}}}]}